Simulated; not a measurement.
{"formula": "Ba8PtS3I4", "space_group": "R-3m", "property": "Bader charges", "method": {"name": "r²SCAN+rVV10, with Bader's analysis of the density", "program": "our DFT code", "known_error": "In our tests on over 100 crystals, our DFT code's and VASP's mean charges of an element differed by 0.01 e in the median, and by about 0.3 e at most, in perchlorates, where our DFT code's match a calculation with all the electrons."}, "notes": ["A Bader charge is not an oxidation state: in a salt it's usually smaller, and in an alloy it also counts how the atoms share the space.", "Our own script averages the atoms' charges, and gives any maximum of the density on a bond between two like atoms of a non-metal or metalloid to those atoms.", "Electrons between the atoms, as in an electride, count as an atom's unless the density has a maximum there.", "The values leave out spin–orbit coupling."], "caution": "The crystal's structure or ground state is in some doubt; see the notes after the results.", "structure": {"cell": {"a": 9.256, "c": 24.388}, "sites": [["Ba", "6c", 0, 0, 0.2647], ["Ba", "18h", 0.164, 0.836, 0.0682], ["Pt", "3a", 0, 0, 0], ["S", "9e", 0.5, 0, 0], ["I", "3b", 0, 0, 0.5], ["I", "9d", 0.5, 0, 0.5]], "relaxed_in": "r²SCAN+rVV10", "starting_structure": "a calculated one from the Alexandria database"}, "values": {"mean_charges_e": {"Ba": 1.29, "Pt": -2.11, "S": -1.55, "I": -0.88}, "mean_basin_volumes_Å3": {"Ba": 29.9, "Pt": 46.1, "S": 37.3, "I": 51.6}}, "ground_state": {"method": "r²SCAN+rVV10", "program": "our DFT code", "energy_above_hull_meV_per_atom": 19, "magnetic_order": "ferromagnetic", "kind_of_order_is_decided_in_this_method": false}, "notes_on_the_results": {"notes": ["The remaining notes are on the crystal's structure and ground state.", "The magnetic order is undecided, since a rougher run with opposed spins, which are slight within the atomic spheres, ended near or below parallel spins and wasn't followed up. DFT often gives a metal weak moments that the real one lacks, so this one's may not be real."]}, "run_times": {"this_property": ["Our DFT code, r²SCAN+rVV10 single point with Bader charges (16 atoms, 432 k-points, spin-polarised): 2.2 min on 16 vCPUs (Intel Xeon)."]}}